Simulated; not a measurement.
{"formula": "C14H18O7", "space_group": "P2_1", "property": "orbital make-up of the electronic states", "method": {"name": "r²SCAN+rVV10, with Löwdin's projections of the states", "program": "our DFT code", "known_error": "In our tests on 61 crystals, our DFT code and VASP agreed within 0.05 eV on a centre and 1 point on a share nine times in ten, but another choice of orbitals often changes a share by 10 to 60% of itself, and typically moves a centre by 0.1 eV, or by 0.3 for an early metal's d and 0.7 for a metal's p."}, "notes": ["Our DFT code projects the states on free atoms' orbitals, made orthogonal by Löwdin's method, and our own script averages over energy, so counts and shares are approximate.", "A shell's centre is the mean energy of the middle 80% of its filled states, over all its element's atoms, and its marks are the means around their 10% and 90% points. Its count includes its share of the bonds, so a formally empty shell has one too.", "Energies are from the valence-band top, and states are counted down to −12 eV. A shell may have gaps between its marks, so its centre is a mean and needn't be a level. Weight in a distant band can pull a mark far out, and the centre too.", "The shares of the highest filled and the lowest empty state are means over any states that are degenerate with them. Those within 0.3 eV can differ, since a flatter band nearby can outweigh that state.", "The rest of the states lies in shells that aren't named, such as most elements' outer s, or in no orbital, as between the atoms.", "The remaining notes are on the crystal's structure and ground state.", "In a crystal of molecules, the gap in r²SCAN+rVV10 was typically 35 to 45% narrower than by G₀W₀ in our tests."], "caution": "Some of these results are doubtful; see the notes after them.", "values": {"filled_shells": {"C 2p": {"electrons_per_atom": 2.7, "centre_eV": -4.85, "lower_mark_eV": -9.1, "upper_mark_eV": -0.9}, "H 1s": {"electrons_per_atom": 0.7, "centre_eV": -5.42, "lower_mark_eV": -10.2, "upper_mark_eV": -1.7}, "O 2p": {"electrons_per_atom": 4.6, "centre_eV": -3.93, "lower_mark_eV": -8.5, "upper_mark_eV": -0.9}}, "shares_within_0.3_eV_of_the_valence_band_top_percent": {"C 2p": 57, "O 2p": 32, "H 1s": 10, "the rest": 2}, "shares_within_0.3_eV_of_the_conduction_band_bottom_percent": {"C 2p": 83, "O 2p": 4, "H 1s": 4, "the rest": 9}, "shares_of_the_highest_filled_state_percent": {"C 2p": 51, "O 2p": 36, "H 1s": 11, "the rest": 2}, "shares_of_the_lowest_empty_state_percent": {"C 2p": 82, "H 1s": 5, "O 2p": 4, "the rest": 10}}, "structure": {"cell": {"a": 8.919, "b": 6.127, "c": 12.698, "beta": 102.3}, "sites": [["C", "2a", 0.0295, 0, 0.152], ["C", "2a", 0.1041, 0.2159, 0.7831], ["C", "2a", 0.0995, 0.2191, 0.1934], ["C", "2a", 0.183, 0.698, 0.5845], ["C", "2a", 0.1906, 0.8433, 0.5017], ["C", "2a", 0.2685, 0.7369, 0.688], ["C", "2a", 0.2735, 0.8693, 0.1279], ["C", "2a", 0.2713, 0.1996, 0.2445], ["C", "2a", 0.2838, 0.0287, 0.5219], ["C", "2a", 0.2853, 0.1894, 0.4331], ["C", "2a", 0.3469, 0.7765, 0.0406], ["C", "2a", 0.3527, 0.0864, 0.1653], ["C", "2a", 0.3629, 0.9193, 0.7082], ["C", "2a", 0.3711, 0.0645, 0.6252], ["H", "2a", -0.0084, 0.3565, 0.0553], ["H", "2a", 0.0349, 0.2815, 0.2514], ["H", "2a", 0.0832, 0.5277, 0.9003], ["H", "2a", 0.095, 0.1112, 0.851], ["H", "2a", 0.0955, 0.1171, 0.7109], ["H", "2a", 0.1094, 0.5554, 0.5688], ["H", "2a", 0.1255, 0.8154, 0.4204], ["H", "2a", 0.2153, 0.2989, 0.8001], ["H", "2a", 0.1771, 0.282, 0.4164], ["H", "2a", 0.2607, 0.6279, 0.7538], ["H", "2a", 0.252, 0.2942, 0.058], ["H", "2a", 0.2894, 0.7565, 0.1965], ["H", "2a", 0.3191, 0.3649, 0.2598], ["H", "2a", 0.3798, 0.3067, 0.456], ["H", "2a", 0.4278, 0.9501, 0.7892], ["H", "2a", 0.4443, 0.2079, 0.6407], ["H", "2a", 0.4714, 0.0542, 0.205], ["H", "2a", 0.4537, 0.2138, 0.9847], ["O", "2a", 0.0184, 0.8702, 0.2395], ["O", "2a", 0.0911, 0.3671, 0.1057], ["O", "2a", 0.1155, 0.899, 0.0823], ["O", "2a", 0.2788, 0.746, 0.9483], ["O", "2a", 0.3014, 0.0728, 0.339], ["O", "2a", 0.3538, 0.2252, 0.0754], ["O", "2a", 0.4952, 0.7438, 0.077]], "relaxed_in": "r²SCAN+rVV10", "starting_structure": "a measured one from the Crystallography Open Database"}, "ground_state": {"method": "r²SCAN+rVV10", "program": "our DFT code", "energy_above_hull_meV_per_atom": 223, "magnetic_order": "none"}, "notes_on_the_results": {"notes": ["What a shell has below the lowest energy that is counted, as in the 2s bands of N, O and F, is left out, so its count can be short. That limit may run through a band here, so the marks and centres of H 1s may depend on it.", "The remaining notes are on the crystal's structure and ground state.", "Its volume ends 6% smaller than in the measured structure from which it began. The calculation leaves out thermal and zero-point expansion."]}, "run_times": {"this_property": ["Our DFT code, r²SCAN+rVV10 single point with density of states (78 atoms, 36 k-points, 315-point k-mesh for the density of states): 3.0 min on 16 vCPUs (AMD EPYC)."]}}